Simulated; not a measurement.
{"formula": "La3MoN5", "space_group": "I4/mcm", "property": "dielectric response", "method": {"name": "r²SCAN perturbation theory, at 0 K", "program": "dft", "known_error": "In our tests against measurements, in r²SCAN, electronic permittivities over 5, in transition metals' compounds, were typically 16% too high (12 crystals)."}, "notes": ["In our tests on crystals that have gaps under 1.5 eV and no Pb or Bi, the electronic permittivity was up to 40% off.", "The indices and the reflectance, at normal incidence, hold well below the gap and above the vibrations, and the polarisability is by Clausius and Mossotti's relation. A single permittivity is a mean over directions, and the single index and the reflectance follow from the mean electronic permittivity. The principal indices are listed lowest first, and the birefringence is their spread.", "Tensors have x along a and y in the plane of a and b, and a Born tensor is that of the atom at its site's listed position, with a row for each direction of the field. An element's sites are numbered in the structure's order.", "The listed frequencies are harmonic, at Γ and transverse, with each degenerate set given once, and a negative one is imaginary. Stability away from Γ wasn't calculated."], "caution": "Some of these results are doubtful; see the notes after them.", "values": {"static_permittivity": null, "electronic_permittivity": 8.86, "ionic_permittivity": null, "refractive_index": 2.98, "principal_refractive_indices": [2.937, 2.937, 3.054], "birefringence": 0.118, "reflectance_below_the_gap": 0.247, "electronic_polarisability_Å3_per_formula_unit": 24.4, "static_permittivity_tensor": null, "electronic_permittivity_tensor": [[8.62, 0, 0], [0, 8.62, 0], [0, 0, 9.33]], "born_charges_e": [{"site": "La1", "mean": 3.93, "tensor": [[4.09, 0, 0], [0, 4.09, 0], [0, 0, 3.62]]}, {"site": "La2", "mean": 4.57, "tensor": [[4.44, 0.06, 0], [0.06, 4.44, 0], [0, 0, 4.85]]}, {"site": "Mo", "mean": 3.94, "tensor": [[3.42, 0, 0], [0, 3.42, 0], [0, 0, 4.99]]}, {"site": "N1", "mean": -4.4, "tensor": [[-4.54, 0.85, 0], [-0.85, -4.54, 0], [0, 0, -4.14]]}, {"site": "N2", "mean": -3.15, "tensor": [[-2.96, -0.73, -0.98], [-0.73, -2.96, -0.98], [-1.39, -1.39, -3.54]]}], "infrared_active_frequencies_cm-1": [-115, 87, 109, 140, 158, 197, 207, 282, 304, 360, 453, 740, 771], "permittivity_that_each_adds": null, "other_optical_frequencies_cm-1": [4, 62, 84, 111, 122, 123, 133, 146, 155, 160, 168, 228, 239, 244, 302, 337, 365, 421, 442, 442, 740, 755, 905, 908], "highest_polar_longitudinal_frequency_cm-1": 842}, "structure": {"cell": {"a": 6.937, "c": 11.738}, "sites": [["La", "4a", 0, 0, 0.25], ["La", "8h", 0.1783, 0.6783, 0], ["Mo", "4b", 0, 0.5, 0.25], ["N", "4c", 0, 0, 0], ["N", "16l", 0.149, 0.649, 0.3462]], "relaxed_in": "r²SCAN", "starting_structure": "a calculated one from the Open Quantum Materials Database"}, "ground_state": {"method": "r²SCAN", "program": "dft", "energy_above_hull_meV_per_atom": 12, "magnetic_order": "none"}, "notes_on_the_results": {"notes": ["The least direct gap is only 1.04 eV in r²SCAN, whose gaps are usually too narrow, so the electronic permittivity and the figures that grow with it may be too large. In our tests r²SCAN's ε∞ was 7% above measurement in GaAs, but 29% in Cu₂O, whose band edge has d states.", "The static permittivity is too unsure to count as a result. A vibration at Γ is imaginary, at 115i cm⁻¹, so in r²SCAN the crystal would distort, unless zero-point motion or heat holds it. The ions' response holds only at a minimum. Moving the atoms along the vibration at 115i cm⁻¹ would lower the space group to I4cm. From the electrons and the real vibrations alone, the static permittivity would be 56.1 in the plane of a and b and 26.6 along c, with a mean of 46.3. That leaves out a polar vibration that came out imaginary or at zero, so a real crystal's value may be far higher for a field along that vibration's dipole.", "The lowest optical vibration's kinetic energy is 53% La and 44% N, and the highest one's 100% N.", "By site, the lowest vibration's kinetic energy is 50% La1 and 42% N1.", "The structure's symmetry forbids piezoelectricity.", "The remaining notes are on the crystal's structure and ground state.", "At its size, the gap in r²SCAN is typically 20 to 40% too narrow, by our tests, and can be under half the real one."]}, "run_times": {"this_property": ["r²SCAN DFPT Γ-point phonons, permittivity and Born charges with their ground state (18 atoms, 75 k-points, further k-points of its own for the field's response): 62 s on 16 vCPUs (AMD EPYC)."]}}